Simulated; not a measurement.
{"formula": "Ce4CS3", "space_group": "P2/c", "property": "relaxed structure and formation energy", "method": {"name": "r²SCAN", "program": "dft", "known_error": "On compounds other than oxides and halides in our tests, it missed measured formation enthalpies by 0.06 eV per atom and volumes by 1.6% on average. Its competing phases and elements may have used any of our builds. Put on one zero, their energies agreed within 0.13 meV per atom in nine of ten, but about one magnetic run in fifty ended in another state."}, "notes": ["A learned potential took the relaxation's first steps, and DFT finished it. No distortion of lower symmetry was looked for, except any that an order of spins or orbitals brings, so the crystal may be unstable against one.", "The hull is built from a list of measured and predicted phases of these elements, in the same method. Most of those were relaxed by a learned potential and then loosely by DFT, which in a few left the potential's cell as it was.", "The states at the Fermi level are averaged over about 0.1 eV.", "A label such as Ce1 counts that element's sites, in the structure's order.", "Our list of phases has no other structure of this formula, so none was compared.", "r²SCAN leaves the 4f electron of trivalent Ce at the Fermi level, which can make an insulator a metal. A partly filled 4f shell has several states in r²SCAN, and a calculation can end in one that is up to 0.1 eV per atom above the lowest.", "r²SCAN can give a metal moments that are too large, or that the real one lacks, and can choose the wrong order.", "The moment on Ce is the spin alone, without the orbital moment, which opposes the spin and is usually larger."], "caution": "Some of these results are doubtful; see the notes after them.", "structure": {"cell": {"a": 7.042, "b": 8.092, "c": 6.926, "beta": 109.46}, "sites": [["Ce", "4g", 0.2214, 0.1104, 0.0027], ["Ce", "4g", 0.2343, 0.3558, 0.481], ["C", "2e", 0, 0.1289, 0.25], ["S", "2e", 0, 0.6252, 0.25], ["S", "2f", 0.5, 0.3758, 0.25], ["S", "2f", 0.5, 0.8749, 0.25]], "relaxed_in": "r²SCAN", "before_relaxation": {"source": "a calculated one from the Alexandria database", "space_group": "P2/c", "cell": {"a": 6.873, "b": 7.886, "c": 6.781, "beta": 109.41}, "sites": [["Ce", "4g", 0.225, 0.1126, 0.0018], ["Ce", "4g", 0.2365, 0.3605, 0.4849], ["C", "2e", 0, 0.1264, 0.25], ["S", "2e", 0, 0.6258, 0.25], ["S", "2f", 0.5, 0.3756, 0.25], ["S", "2f", 0.5, 0.875, 0.25]]}}, "values": {"formation_energy_eV_per_atom": -1.858, "energy_above_hull_meV_per_atom": 0, "cohesive_energy_eV_per_atom": 5.9, "band_gap_eV": 0.0, "states_at_fermi_level_per_eV_per_atom": 0.59, "unenhanced_sommerfeld_coefficient_mJ_per_K2_per_mol_of_atoms": 1.39, "density_g_per_cm3": 5.97, "volume_Å3_per_atom": 23.26, "magnetic_order": "antiferromagnetic", "kind_of_order_is_decided_in_this_method": false, "net_moment_μB_per_formula_unit": 0.0, "dimensions_of_bonding": 3, "is_polar": false, "nearest_neighbours_Å": {"Ce–C": 2.63, "Ce–S": 2.84}, "neighbours": {"Ce1": "2 C at 2.68 and 2.72 Å, 4 S (1 at 2.86, 1 at 2.87 and 2 at 3.03 Å) and 7 Ce at 3.58 to 3.90 Å [CeC₂S₄ octahedron, angles 83 to 97°]", "Ce2": "1 C at 2.63 Å, 5 S at 2.84 to 3.06 Å and 4 Ce at 3.75 to 3.84 Å [CeCS₅ octahedron, angles 85 to 95°]", "C": "6 Ce (2 at 2.63, 2 at 2.68 and 2 at 2.72 Å)", "S1": "6 Ce (4 at 2.87 and 2 at 2.88 Å)", "S2": "6 Ce (2 at 2.84, 2 at 3.03 and 2 at 3.06 Å)", "S3": "6 Ce (2 at 2.85, 2 at 2.86 and 2 at 3.03 Å)"}, "lowest_mixture_of_other_formulas": [{"formula": "Ce6CS5", "space_group": "C2/m", "share_of_atoms": 0.75, "formation_energy_eV_per_atom": -2.026, "structure_is_from": "Alexandria"}, {"formula": "Ce2CS", "space_group": "R-3m", "share_of_atoms": 0.25, "formation_energy_eV_per_atom": -1.347, "structure_is_by_analogy": true}], "energy_above_that_mixture_meV_per_atom": -1}, "notes_on_the_results": {"notes": ["Through its 2 C and 4 S, Ce1 shares edges with 12 Ce, and corners with 6 Ce (Ce–C/S–Ce 174 to 176°). Through its 1 C and 5 S, Ce2 shares edges with 12 Ce, and corners with 6 Ce (Ce–C/S–Ce 173 to 176°).", "The formation energy is relative to fcc Ce, graphite and orthorhombic S₈.", "The relaxed crystal is itself among the listed phases, one from Alexandria.", "The magnetic order is undecided, since the lowest states are too close to rank with confidence."]}, "run_times": {"relaxation_and_ground_state": ["The learned potential PET-MAD, first guess at the structure, which DFT may not use (16 atoms): 8 s on 4 vCPUs (AMD EPYC).", "r²SCAN single point, 2 runs (16 atoms): 28 s (36 k-points, spin-polarised) and 40 s (90 k-points, light settings) on 4 vCPUs (Intel Xeon).", "r²SCAN single point, 41 runs (spin-polarised): from 16 s (32 atoms, 45 k-points, light settings) to 2.2 min (32 atoms, 108 k-points) on 16 vCPUs, summing to 34 min.", "r²SCAN relaxation (16 atoms, 120 k-points, spin-polarised, 7 steps): 11 min on 16 vCPUs (Intel Xeon).", "r²SCAN single point, 18 runs (spin-polarised): from 1.7 min (32 atoms, 45 k-points, light settings) to 24 min (16 atoms, 216 k-points) on 16 vCPUs (Intel Xeon), summing to 86 min.", "r²SCAN single point with band energies (32 atoms, 108 k-points, bands at 195 k-points, spin-polarised): 4.6 min on 16 vCPUs (AMD EPYC).", "Together these used 36 vCPU-hours."]}}